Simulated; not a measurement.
{"material": "amorphous B₀.₉Al₀.₁O₁.₅ on monolayer WS₂", "family": "amorphous insulators on monolayer channels", "design": {"channel": "WS2", "host": "B", "guest": "Al", "share": 0.1, "nitrogen": 0}, "what": "one periodic stack of amorphous B₀.₉Al₀.₁O₁.₅ and monolayer WS₂, with two interfaces", "formula": "Al6W12B52H8O91S24", "method": "A stack is periodic, with one perfect trigonal prismatic sheet of 12 formula units between the two faces of a film of the insulator. The film was melted and quenched alone by the learned potential PET-MAD, with every mass set to 25 u, and four hydrogens on each face, which extra anions balance (two H₂O in an oxide). Restraints kept it within 21 Å, the anions apart, and each hydrogen on an anion near its face. That potential, with D3's dispersion, laid the sheet on the film and set the stack's height. Then r²SCAN+rVV10 relaxed its atoms for up to about eight steps at Γ, and r²SCAN at one other k-point lined up the sheet and the film's middle by the potentials at their atoms. The insulator's edges are medians over 6 cells of the glass alone, which PET-MAD quenched and r²SCAN relaxed. They are from PBE0 with 1/ε∞ of exact exchange, in one snapshot of PET-MAD's zero-point and 300 K vibrations. The sheet is cut from the 2H crystal, as r²SCAN+rVV10 relaxes that. Its edges are the free sheet's in HSE06, each moved as spin–orbit coupling moves r²SCAN's. The code is our DFT code, but for the crystal, the spin–orbit shifts and the glass's ε∞, which are VASP's.", "check_against_measurements": {"summary": "This method failed its check, against 20 barriers for holes by photoemission on MoS₂ and WS₂ of one or more layers. A change of insulator was 1.31 eV off (root mean square), where 0.5 was allowed and predicting no change gives 1.28. The values were 1.0 eV off, and the worst, one each of TiO₂ and ZnO, 2.5 eV. Three changes of channel on silica were 0.95 eV off, against 0.57. Six conduction edges by internal photoemission were from 0.4 eV too low to 1.4 eV too high. These figures are from before hydrogen was tethered to the anions in the melt. The channel's gap, which the barrier for electrons subtracts, is unchecked, as are the density, the permittivity and the bonds.", "properties": {}}, "caveats": ["The barriers rest on the dipoles of the film's faces, which the potential and the assumed amount of hydrogen set, and the standard errors leave that out. The potential feels no long-range field, and nothing keeps a film unpolarised. So a stack's barriers are for the film's middle, between faces whose own can differ by 2 eV. An insulator that is grown on a sheet may meet it quite differently, and its screening of the sheet's gap isn't included.", "A stack has a gap if r²SCAN gives it over 0.3 eV at its one k-point. The others are averaged in, and the mean is unsound if they are the majority.", "By our own rule, a cell is partly crystallised if its cations' strongest Bragg peak is over half a perfect crystal's. Glassy ones have 0.15 to 0.4 of it, and some lie between.", "The hybrid's gaps of these glasses can miss those of real films by about 2 eV either way. Silica's is 9.9 eV against a measured 8.9 (Afanas'ev and Stesmans, 2000).", "The quick quench leaves defects in some films, such as molecules of water, or silicon with under four anions."], "this_stack": {"electron_barrier_ev": 2.919, "hole_barrier_ev": 5.016, "r2scan_gap_at_one_k_point_ev": 2.491}, "mean_of_all_stacks": {"electron_barrier_ev": 3.045, "hole_barrier_ev": 4.897, "percent_with_a_gap": 100.0}, "partly_crystallised": false, "strongest_bragg_peak_of_the_cations": 0.171, "closest_pair_across_without_hydrogen": {"atoms": "S–O", "angstrom": 3.05}, "hydrogens_on_no_anion": 0, "oxygens_with_two_or_more_hydrogens": 0, "quench_ps": 15.0, "structure_from_learned_potential": {"lattice_angstrom": [[10.97, 0.0, 0.0], [-5.485, 9.5, 0.0], [0.0, 0.0, 28.273]], "sites_fractional": [["W", 0.1515, 0.6584, 0.0588], ["S", 0.8194, 0.3258, 0.0041], ["S", 0.8194, 0.326, 0.1145], ["W", 0.3195, 0.9933, 0.0588], ["S", 0.9851, 0.6586, 0.004], ["S", 0.9865, 0.6594, 0.1145], ["W", 0.1525, 0.1592, 0.0589], ["S", 0.8196, 0.8258, 0.0037], ["S", 0.8194, 0.826, 0.1143], ["W", 0.3194, 0.4928, 0.0586], ["S", 0.9862, 0.1591, 0.0037], ["S", 0.9865, 0.159, 0.1143], ["W", 0.4866, 0.826, 0.0584], ["S", 0.1523, 0.4924, 0.0035], ["S", 0.1532, 0.4928, 0.114], ["W", 0.4862, 0.3258, 0.0591], ["S", 0.1527, 0.9925, 0.0036], ["S", 0.1527, 0.9928, 0.1137], ["W", 0.653, 0.6596, 0.059], ["S", 0.3198, 0.3256, 0.0037], ["S", 0.3193, 0.3265, 0.1138], ["W", 0.8193, 0.9923, 0.059], ["S", 0.4863, 0.6592, 0.0034], ["S", 0.4855, 0.6596, 0.1138], ["W", 0.6525, 0.1587, 0.0592], ["S", 0.3188, 0.8263, 0.0038], ["S", 0.3188, 0.8257, 0.113], ["W", 0.8197, 0.4926, 0.0593], ["S", 0.4865, 0.1597, 0.0037], ["S", 0.4854, 0.1591, 0.1143], ["W", 0.9856, 0.8253, 0.0591], ["S", 0.6532, 0.4923, 0.004], ["S", 0.6526, 0.4927, 0.1143], ["W", 0.9858, 0.3253, 0.0591], ["S", 0.6529, 0.9928, 0.0034], ["S", 0.6518, 0.9918, 0.1142], ["O", 0.3396, 0.9705, 0.5573], ["B", 0.3137, 0.5937, 0.4651], ["B", 0.5192, 0.312, 0.5981], ["O", 0.8935, 0.8969, 0.2295], ["O", 0.6008, 0.606, 0.4557], ["B", 0.8386, 0.1806, 0.3433], ["O", 0.595, 0.0198, 0.4461], ["O", 0.3369, 0.7803, 0.5943], ["O", 0.0116, 0.0951, 0.3856], ["O", 0.5855, 0.6352, 0.7595], ["O", 0.9992, 0.816, 0.5284], ["O", 0.5178, 0.9597, 0.8685], ["B", 0.3862, 0.0787, 0.6763], ["B", 0.6286, 0.2944, 0.4055], ["B", 0.7455, 0.328, 0.8768], ["B", 0.6283, 0.1368, 0.4697], ["O", 0.252, 0.0861, 0.511], ["O", 0.3545, 0.7361, 0.9007], ["B", 0.8007, 0.175, 0.6956], ["B", 0.8201, 0.0524, 0.767], ["O", 0.8643, 0.6116, 0.8414], ["O", 0.6981, 0.584, 0.6504], ["B", 0.1211, 0.5834, 0.26], ["O", 0.8957, 0.988, 0.7581], ["O", 0.9443, 0.2706, 0.6925], ["B", 0.3744, 0.7971, 0.3292], ["O", 0.3512, 0.4916, 0.4651], ["B", 0.9161, 0.6879, 0.8007], ["B", 0.4713, 0.5298, 0.4388], ["O", 0.0407, 0.1189, 0.6932], ["O", 0.5151, 0.1999, 0.3778], ["O", 0.9833, 0.4693, 0.429], ["O", 0.9476, 0.8248, 0.615], ["O", 0.2772, 0.8908, 0.873], ["O", 0.4163, 0.9103, 0.2186], ["O", 0.8729, 0.8292, 0.4629], ["O", 0.4409, 0.1272, 0.7214], ["Al", 0.0713, 0.5962, 0.6857], ["O", 0.4721, 0.0719, 0.6428], ["O", 0.1818, 0.5596, 0.4818], ["B", 0.7891, 0.5447, 0.3652], ["B", 0.9785, 0.3585, 0.4056], ["O", 0.5855, 0.7723, 0.5849], ["O", 0.1189, 0.773, 0.7055], ["O", 0.0177, 0.6394, 0.4849], ["B", 0.6547, 0.0547, 0.5481], ["B", 0.6872, 0.8485, 0.552], ["B", 0.9822, 0.7496, 0.5792], ["O", 0.91, 0.2073, 0.3021], ["Al", 0.5207, 0.8649, 0.4163], ["O", 0.8106, 0.0892, 0.8129], ["B", 0.4707, 0.5776, 0.7302], ["O", 0.463, 0.7547, 0.656], ["B", 0.9508, 0.8156, 0.2412], ["O", 0.6975, 0.9639, 0.5308], ["B", 0.3836, 0.8614, 0.881], ["B", 0.5666, 0.2186, 0.8179], ["O", 0.6395, 0.1433, 0.519], ["O", 0.7315, 0.0455, 0.3531], ["O", 0.0858, 0.3291, 0.4109], ["O", 0.077, 0.8464, 0.2211], ["O", 0.811, 0.6712, 0.3785], ["O", 0.607, 0.2709, 0.8627], ["O", 0.851, 0.9184, 0.337], ["B", 0.9107, 0.6022, 0.286], ["O", 0.821, 0.264, 0.8644], ["O", 0.993, 0.5706, 0.257], ["Al", 0.0974, 0.882, 0.6563], ["O", 0.4547, 0.4983, 0.3902], ["O", 0.4754, 0.3824, 0.6286], ["Al", 0.7398, 0.727, 0.4218], ["O", 0.654, 0.4605, 0.7614], ["O", 0.3728, 0.6687, 0.3242], ["B", 0.0538, 0.248, 0.7003], ["O", 0.7017, 0.4277, 0.3902], ["O", 0.6699, 0.8374, 0.3955], ["O", 0.6733, 0.2649, 0.7842], ["O", 0.2853, 0.4235, 0.3269], ["O", 0.474, 0.5222, 0.688], ["O", 0.9529, 0.8765, 0.6967], ["B", 0.1379, 0.8253, 0.7519], ["O", 0.9076, 0.5141, 0.6644], ["O", 0.6595, 0.2621, 0.4487], ["O", 0.2536, 0.2686, 0.3875], ["Al", 0.8077, 0.7738, 0.6546], ["O", 0.104, 0.5161, 0.741], ["O", 0.8959, 0.6101, 0.5756], ["O", 0.6442, 0.0595, 0.5964], ["B", 0.2171, 0.4838, 0.732], ["O", 0.4303, 0.1285, 0.8062], ["O", 0.2285, 0.674, 0.23], ["O", 0.3176, 0.8391, 0.2936], ["B", 0.7348, 0.3988, 0.7673], ["B", 0.337, 0.0933, 0.5475], ["O", 0.7521, 0.08, 0.7318], ["O", 0.2173, 0.6147, 0.6573], ["B", 0.3727, 0.0713, 0.7623], ["O", 0.4148, 0.2153, 0.5702], ["B", 0.116, 0.2296, 0.3949], ["O", 0.0903, 0.0127, 0.3181], ["B", 0.0629, 0.7756, 0.4899], ["B", 0.2714, 0.8524, 0.5834], ["O", 0.9665, 0.3291, 0.7953], ["O", 0.3229, 0.1203, 0.289], ["B", 0.687, 0.5994, 0.7652], ["O", 0.3495, 0.5768, 0.7452], ["B", 0.3877, 0.1027, 0.3944], ["B", 0.3051, 0.1336, 0.2443], ["O", 0.6538, 0.3424, 0.5988], ["O", 0.2516, 0.0359, 0.6655], ["O", 0.4336, 0.876, 0.3667], ["B", 0.8586, 0.2262, 0.8239], ["B", 0.2282, 0.0524, 0.3259], ["O", 0.1807, 0.3547, 0.7151], ["O", 0.8559, 0.5271, 0.326], ["O", 0.7073, 0.8511, 0.6581], ["O", 0.8775, 0.4685, 0.7586], ["O", 0.402, 0.7235, 0.4489], ["O", 0.8826, 0.7048, 0.2718], ["O", 0.7824, 0.8062, 0.5425], ["O", 0.8143, 0.4502, 0.9021], ["O", 0.2946, 0.1522, 0.2021], ["O", 0.1647, 0.8767, 0.463], ["B", 0.9125, 0.5734, 0.8805], ["B", 0.0665, 0.5569, 0.4644], ["B", 0.7511, 0.935, 0.3614], ["B", 0.319, 0.8071, 0.2466], ["O", 0.2424, 0.9539, 0.7647], ["O", 0.271, 0.0259, 0.3667], ["O", 0.3665, 0.0902, 0.4421], ["O", 0.1464, 0.502, 0.2913], ["O", 0.0537, 0.7467, 0.7886], ["O", 0.0447, 0.6483, 0.8975], ["B", 0.2724, 0.5362, 0.3134], ["O", 0.8213, 0.7026, 0.7736], ["B", 0.5864, 0.7989, 0.6322], ["B", 0.8771, 0.8207, 0.5093], ["B", 0.3347, 0.7124, 0.6354], ["O", 0.7125, 0.1893, 0.6667], ["B", 0.3361, 0.4021, 0.3688], ["B", 0.9606, 0.995, 0.7161], ["O", 0.1351, 0.8052, 0.6015], ["B", 0.2564, 0.0161, 0.4713], ["B", 0.9888, 0.0091, 0.3468], ["B", 0.9773, 0.4312, 0.7664], ["B", 0.6094, 0.1114, 0.6343], ["B", 0.5507, 0.4962, 0.656], ["Al", 0.7964, 0.497, 0.6197], ["O", 0.8672, 0.2821, 0.3766], ["H", 0.8202, 0.8847, 0.2509], ["H", 0.4065, 0.8824, 0.1858], ["H", 0.9836, 0.3047, 0.2984], ["H", 0.1147, 0.9293, 0.2014], ["H", 0.309, 0.9769, 0.8553], ["H", 0.5864, 0.9316, 0.8746], ["H", 0.256, 0.676, 0.908], ["H", 0.1071, 0.7392, 0.8824]]}, "structure_after_r2scan": {"lattice_angstrom": [[10.97, 0.0, 0.0], [-5.485, 9.5, 0.0], [0.0, 0.0, 28.273]], "sites_fractional": [["W", 0.0473, 0.6182, 0.0563], ["S", 0.7142, 0.2846, 0.0008], ["S", 0.7142, 0.2843, 0.1117], ["W", 0.2148, 0.9524, 0.056], ["S", 0.8804, 0.6187, 0.0014], ["S", 0.881, 0.6182, 0.1121], ["W", 0.0482, 0.1189, 0.0561], ["S", 0.7147, 0.7847, 0.0007], ["S", 0.714, 0.7854, 0.1118], ["W", 0.2142, 0.4518, 0.0561], ["S", 0.8815, 0.1185, 0.0006], ["S", 0.8813, 0.1184, 0.1116], ["W", 0.3819, 0.7852, 0.056], ["S", 0.0475, 0.4522, 0.0005], ["S", 0.0478, 0.4516, 0.1117], ["W", 0.3809, 0.2852, 0.056], ["S", 0.0474, 0.9515, 0.0007], ["S", 0.0484, 0.9524, 0.1116], ["W", 0.548, 0.6182, 0.0563], ["S", 0.2145, 0.2853, 0.0004], ["S", 0.2145, 0.286, 0.1115], ["W", 0.7146, 0.9518, 0.0559], ["S", 0.3816, 0.6178, 0.0009], ["S", 0.3811, 0.6185, 0.1117], ["W", 0.5477, 0.118, 0.0559], ["S", 0.2146, 0.7848, 0.0008], ["S", 0.2149, 0.7855, 0.1113], ["W", 0.7142, 0.4515, 0.0564], ["S", 0.3812, 0.1186, 0.0003], ["S", 0.382, 0.1189, 0.1112], ["W", 0.8811, 0.7853, 0.0566], ["S", 0.5483, 0.4518, 0.0007], ["S", 0.5471, 0.4512, 0.1118], ["W", 0.8813, 0.285, 0.0561], ["S", 0.548, 0.9516, 0.0002], ["S", 0.5484, 0.952, 0.1114], ["O", 0.3407, 0.9699, 0.5551], ["B", 0.3577, 0.6186, 0.4663], ["B", 0.5386, 0.3134, 0.5984], ["O", 0.8536, 0.8281, 0.2161], ["O", 0.6504, 0.6446, 0.4601], ["B", 0.8921, 0.2171, 0.3482], ["O", 0.6453, 0.0363, 0.4502], ["O", 0.3614, 0.7942, 0.5945], ["O", 0.0745, 0.1498, 0.3891], ["O", 0.5915, 0.6144, 0.7616], ["O", 0.0325, 0.8371, 0.5304], ["O", 0.5162, 0.9339, 0.849], ["B", 0.3968, 0.0815, 0.6774], ["B", 0.6742, 0.3165, 0.4125], ["B", 0.7579, 0.3182, 0.8785], ["B", 0.6597, 0.1457, 0.4746], ["O", 0.3107, 0.1142, 0.5016], ["O", 0.3725, 0.7352, 0.8965], ["B", 0.812, 0.1658, 0.6975], ["B", 0.8258, 0.0374, 0.7702], ["O", 0.8817, 0.5786, 0.8371], ["O", 0.7167, 0.5875, 0.65], ["B", 0.1562, 0.6104, 0.2666], ["O", 0.882, 0.953, 0.7619], ["O", 0.9552, 0.255, 0.6904], ["B", 0.4256, 0.8459, 0.328], ["O", 0.4008, 0.5209, 0.467], ["B", 0.9277, 0.6645, 0.7987], ["B", 0.5236, 0.5669, 0.4413], ["O", 0.0517, 0.1065, 0.7064], ["O", 0.5731, 0.2297, 0.3798], ["O", 0.0358, 0.5061, 0.4336], ["O", 0.9695, 0.8359, 0.6163], ["O", 0.2885, 0.8872, 0.8724], ["O", 0.388, 0.9493, 0.2132], ["O", 0.9152, 0.8612, 0.4638], ["O", 0.4494, 0.1234, 0.723], ["Al", 0.0938, 0.5994, 0.6827], ["O", 0.4836, 0.0767, 0.6435], ["O", 0.2306, 0.5844, 0.4876], ["B", 0.8229, 0.5605, 0.3718], ["B", 0.0359, 0.4016, 0.4072], ["O", 0.6124, 0.7753, 0.586], ["O", 0.1427, 0.7748, 0.7047], ["O", 0.0675, 0.663, 0.4944], ["B", 0.6726, 0.0569, 0.5529], ["B", 0.7151, 0.8567, 0.5536], ["B", 0.0033, 0.761, 0.5797], ["O", 0.9646, 0.2504, 0.3072], ["Al", 0.5606, 0.89, 0.4159], ["O", 0.8281, 0.0864, 0.8149], ["B", 0.4831, 0.5716, 0.7302], ["O", 0.4861, 0.7659, 0.6558], ["B", 0.934, 0.7871, 0.2408], ["O", 0.7258, 0.9754, 0.5356], ["B", 0.3926, 0.8523, 0.8731], ["B", 0.5764, 0.2043, 0.8199], ["O", 0.6487, 0.1407, 0.5244], ["O", 0.7869, 0.0801, 0.3562], ["O", 0.1562, 0.3917, 0.405], ["O", 0.0766, 0.859, 0.2347], ["O", 0.8473, 0.6909, 0.3805], ["O", 0.6176, 0.2488, 0.865], ["O", 0.9116, 0.954, 0.3482], ["B", 0.9247, 0.5975, 0.2905], ["O", 0.846, 0.2703, 0.8638], ["O", 0.0209, 0.5792, 0.2646], ["Al", 0.1143, 0.8833, 0.6579], ["O", 0.5153, 0.5466, 0.3921], ["O", 0.4947, 0.3822, 0.6299], ["Al", 0.7829, 0.7581, 0.422], ["O", 0.659, 0.4396, 0.7593], ["O", 0.4266, 0.7194, 0.3219], ["B", 0.0641, 0.2354, 0.7036], ["O", 0.749, 0.4556, 0.4036], ["O", 0.7096, 0.864, 0.396], ["O", 0.6835, 0.25, 0.7861], ["O", 0.3612, 0.4796, 0.3245], ["O", 0.4929, 0.5306, 0.6861], ["O", 0.965, 0.8652, 0.6998], ["B", 0.1515, 0.8213, 0.7515], ["O", 0.9315, 0.5205, 0.6606], ["O", 0.6917, 0.2734, 0.456], ["O", 0.317, 0.3185, 0.3846], ["Al", 0.8261, 0.7761, 0.6552], ["O", 0.1144, 0.5083, 0.7375], ["O", 0.9103, 0.6231, 0.5746], ["O", 0.6588, 0.0571, 0.6014], ["B", 0.2288, 0.4775, 0.7302], ["O", 0.4381, 0.1252, 0.8073], ["O", 0.2542, 0.7093, 0.2367], ["O", 0.3736, 0.8942, 0.2932], ["B", 0.7402, 0.3782, 0.7653], ["B", 0.3643, 0.1028, 0.5436], ["O", 0.7676, 0.0731, 0.7341], ["O", 0.2411, 0.6187, 0.6554], ["B", 0.3794, 0.0682, 0.7638], ["O", 0.4335, 0.2159, 0.5715], ["B", 0.1819, 0.2853, 0.3931], ["O", 0.1433, 0.0697, 0.3191], ["B", 0.1, 0.7965, 0.4933], ["B", 0.2868, 0.8575, 0.5837], ["O", 0.9804, 0.3228, 0.7926], ["O", 0.362, 0.1627, 0.2808], ["B", 0.6936, 0.5781, 0.7651], ["O", 0.3607, 0.5707, 0.744], ["B", 0.4424, 0.1215, 0.3899], ["B", 0.304, 0.1536, 0.2396], ["O", 0.6742, 0.3459, 0.5987], ["O", 0.2631, 0.0415, 0.6664], ["O", 0.4816, 0.9195, 0.3673], ["B", 0.8764, 0.2252, 0.8237], ["B", 0.2806, 0.1027, 0.3213], ["O", 0.1932, 0.3481, 0.7142], ["O", 0.8791, 0.5298, 0.3326], ["O", 0.7298, 0.858, 0.6595], ["O", 0.8804, 0.4461, 0.7523], ["O", 0.4358, 0.7447, 0.4458], ["O", 0.8714, 0.6757, 0.2718], ["O", 0.8123, 0.8188, 0.5426], ["O", 0.8168, 0.4396, 0.9039], ["O", 0.2455, 0.1432, 0.2019], ["O", 0.1911, 0.8901, 0.462], ["B", 0.9183, 0.5605, 0.8823], ["B", 0.1165, 0.585, 0.4705], ["B", 0.8034, 0.9688, 0.3659], ["B", 0.3363, 0.8492, 0.2474], ["O", 0.2469, 0.9523, 0.766], ["O", 0.3307, 0.0724, 0.3597], ["O", 0.4095, 0.0736, 0.4355], ["O", 0.1961, 0.5378, 0.297], ["O", 0.0651, 0.7325, 0.7856], ["O", 0.0393, 0.6493, 0.9041], ["B", 0.3314, 0.5835, 0.3136], ["O", 0.8285, 0.6791, 0.774], ["B", 0.6101, 0.8069, 0.6329], ["B", 0.9112, 0.8429, 0.5097], ["B", 0.358, 0.7214, 0.6346], ["O", 0.7185, 0.1842, 0.6725], ["B", 0.4028, 0.4531, 0.367], ["B", 0.9637, 0.9748, 0.7231], ["O", 0.1516, 0.804, 0.6036], ["B", 0.3, 0.0254, 0.4653], ["B", 0.0479, 0.0578, 0.3519], ["B", 0.9863, 0.4196, 0.7623], ["B", 0.621, 0.1108, 0.6381], ["B", 0.5694, 0.4996, 0.6555], ["Al", 0.816, 0.503, 0.6176], ["O", 0.9168, 0.3123, 0.3838], ["H", 0.7552, 0.7715, 0.2231], ["H", 0.3486, 0.9088, 0.1828], ["H", 0.0366, 0.3487, 0.3039], ["H", 0.1076, 0.941, 0.2145], ["H", 0.3156, 0.9734, 0.8554], ["H", 0.585, 0.9063, 0.8557], ["H", 0.2859, 0.69, 0.9144], ["H", 0.1052, 0.7371, 0.8884]]}, "definitions": "The barrier for holes is the channel's valence edge less the insulator's, and that for electrons is the insulator's conduction edge less the channel's. By our own rule, the glass's valence edge passes over one filled level for every 20 anions, which in oxides usually puts it 0.2 to 0.7 eV under the highest, and with nitrogen can put it further. Its conduction edge passes over up to as many empty levels that are spread over fewer than ten atoms.", "run_times": ["r²SCAN and HSE06 on the channel in our DFT code, 2 runs (3 to 12 atoms): 22 to 28 s each on 16 vCPUs (AMD EPYC, Intel Xeon).", "melt, quench and vibrations of the glass with PET-MAD, 6 runs (130 atoms): 1,109 to 1,446 s each on 4 vCPUs (Intel Xeon).", "r²SCAN relaxation of the glass in our DFT code, 6 runs (130 atoms): 233 to 2,054 s each on 16 vCPUs (AMD EPYC, Intel Xeon).", "levels of the glass in our DFT code, once with HSE06 and twice with dielectric-dependent PBE0, 6 runs (130 atoms): 219 to 491 s each on 16 vCPUs (AMD EPYC, Intel Xeon).", "melt and quench of the film with PET-MAD, 16 runs (157 atoms): 1,131 to 3,409 s each on 4 vCPUs (AMD EPYC, Intel Xeon).", "relaxation of the sheet on the film with PET-MAD and D3, 16 runs (193 atoms): 766 to 889 s each on 4 vCPUs (AMD EPYC).", "r²SCAN+rVV10 relaxation of the stack in our DFT code, 16 runs (193 atoms): 57 to 166 s each on 16 vCPUs (AMD EPYC, Intel Xeon)."]}